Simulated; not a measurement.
{"formula": "KCrTeO6", "space_group": "P312", "property": "altermagnetism and spin splitting", "method": {"name": "r²SCAN", "program": "dft", "known_error": "Its classing of a given order agreed with a second analysis for all 137 antiferromagnets in our tests, so it is as sure as the calculated order and structure."}, "notes": ["These values belong to the calculated collinear order, which may well not be the real one, and another order would have others.", "The values leave out spin–orbit coupling.", "The remaining notes are on the crystal's structure and ground state.", "r²SCAN can choose the wrong magnetic order, or give one to a crystal that really has none."], "caution": "The crystal's structure or ground state is in some doubt; see the notes after the results.", "structure": {"cell": {"a": 5.095, "c": 5.933}, "sites": [["K", "1a", 0, 0, 0], ["Cr", "1d", "1/3", "2/3", 0.5], ["Te", "1f", "2/3", "1/3", 0.5], ["O", "6l", 0.0099, 0.4052, 0.6831]], "relaxed_in": "r²SCAN", "starting_structure": "a calculated one from the Alexandria database"}, "values": {"is_altermagnet": false, "largest_spin_moment_within_a_sphere_μB": 0.94}, "ground_state": {"method": "r²SCAN", "program": "dft", "energy_above_hull_meV_per_atom": 89, "magnetic_order": "antiferromagnetic"}, "notes_on_the_results": {"notes": ["In the calculated order, spins are opposed in 2/3 of the Cr–Cr pairs at 5.09 Å and in all at 5.93 Å. The real crystal's pattern can be another.", "It isn't an altermagnet, since a translation takes one spin's atoms to the other's, which makes the two spins' bands the same at every k-point. None of the orders that were searched is one.", "The remaining notes are on the crystal's structure and ground state.", "Without a U, the gap in r²SCAN of a compound with moments on an open d shell can be several times too narrow."]}}